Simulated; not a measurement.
{"title": "Zn(C₂H₅)₂(g) + H* → ZnC₂H₅* + C₂H₆(g), at a surface N adatom on H-covered InN(0001)-2×2 with N adatoms", "sort": "exchange with a surface group", "process": "epitaxy on InN from the vapour, or its doping, pretreatment or contamination", "equation": "Zn(C₂H₅)₂(g) + H* → ZnC₂H₅* + C₂H₆(g)", "surface": "H-covered InN(0001)-2×2 with N adatoms: the face that ends in In, with one adatom over a hollow and one rest atom in each 2×2 unit. Each dangling bond bears H. The site is a surface N atom. In the equation, * marks a group on the surface.", "molecules": ["diethylzinc"], "series": [{"series": "exchange with a surface group, as the reaction changes (crystal: InN; face: (0001)-2×2 with N adatoms; cover of the other sites: H; at a surface N adatom)", "what_changes": "the reaction", "here": "Zn(C₂H₅)₂(g) + H* → ZnC₂H₅* + C₂H₆(g)"}, {"series": "exchange with a surface group, as the crystal changes (reaction: Zn(C₂H₅)₂(g) + H* → ZnC₂H₅* + C₂H₆(g); face: (0001)-2×2 with N adatoms; cover of the other sites: H; at a surface N adatom)", "what_changes": "the crystal", "here": "InN"}, {"series": "exchange with a surface group, as the face changes (reaction: Zn(C₂H₅)₂(g) + H* → ZnC₂H₅* + C₂H₆(g); crystal: InN; cover of the other sites: H)", "what_changes": "the face", "here": "(0001)-2×2 with N adatoms, at a surface N adatom"}], "method": {"slab": "The slab has 8 atomic layers, and was built at the bulk's r²SCAN+rVV10 lattice constants. Its lowest two layers are held, as is the underside's ending of H on three dangling bonds in four and BF₃ on the fourth. The top's reconstruction and cover were chosen, and weren't tested against others. For this record DFT relaxed all but the 45 held atoms of the slab's 126 (In₄₈B₃N₅₁H₁₅F₉), in a periodic cell of 12.25 by 12.25 Å at 120° (1.30 nm²) that is 30 Å high.", "dft": "Plane-wave PAW DFT in our DFT code, with a cutoff of 570 eV (around which the plane waves fade out), a 2×2 mesh of k-points shifted from Γ by 0.5 and 0.5 of a step, Gaussian smearing of 0.02 eV and a dipole correction. Each gas is one molecule in a box, at the same cutoff. Structures were converged on r²SCAN+rVV10's own forces, to 0.03 eV/Å unless a doubt says otherwise, by our optimiser, in which a learned potential only chooses the next point. Each energy is then a single point with a search for lower electronic states, magnetic ones included. The values in HSE06-D3(BJ), rev-vdW-DF2 and RPBE are such single points on r²SCAN+rVV10's structures, and not those methods' own minima or saddles. RPBE has no dispersion term, so can put a state that dispersion binds, as it does a large adsorbed molecule, far too high.", "search": "Paths were searched with the potential PET-MAD (PET-MAD-S 1.6, learned from r²SCAN without spin), with D3(BJ) added. From 1 choice of reacting atoms it relaxed 112 poses with the bonds half made, tried to climb from 16 of them to saddles, and drove the bonds from 10 other starts, and found 13 paths, repeats included. 3 of the lowest paths were then tried in DFT. Each saddle has a negative curvature in DFT, and was followed down on both sides. A lower path, or another reaction altogether, may exist. Any barrier between the gas and the path's start wasn't searched for in DFT.", "zero_point_terms": "They are harmonic, from the vibrations of 20 atoms at and around the reacting bonds, with all the others held. Each is for r²SCAN+rVV10's own states, and needn't suit a method whose value is between others.", "warnings": "The optimiser's points go through the program's interface for dynamics, which can warn of a trajectory's energy whenever the search jumps to an unrelated structure. A real change of electronic state at a given structure shows against its single point, and is then listed as a doubt."}, "known_errors": ["This sort of step hasn't been checked against measurements. Where 17 of our saddles' energies from the gas were set against experiments, mostly for small molecules on silicon and metals, r²SCAN+rVV10 was off by 0.38 eV on average (70% of their mean size), and too low in 16. On the same structures the error was 0.30 eV (55%) in rev-vdW-DF2, 0.28 eV (51%) in RPBE.", "In 94 random steps of this kind, a second search with two to four times the tries found a path more than 0.1 eV lower, or one with no barrier, in 6, where barriers averaged 1.0 eV. Six slower ones hadn't ended, and neither search can find a mechanism that wasn't among its routes.", "On our structures, mostly of non-metals, VASP's single points repeated 133 of r²SCAN+rVV10's barriers to 0.008 eV on average (1% of their mean size), and 159 reaction energies to 0.012 eV (1%). A finer k-mesh moved such values by under 0.01 eV on average (under 1%), and by 0.17 eV at most.", "Energies are electronic ones, extrapolated to no smearing, with no zero-point, thermal or entropy terms and no spin–orbit coupling. They hold for this slab and coverage, and the slab's size wasn't varied for this case."], "doubts": ["Some of these results are doubtful; see the notes after them."], "reacting_bonds": {"site_and_mechanism": "the molecule's C atom bonds to the surface group's H atom, and the rest of the molecule stays on the surface", "bonds_to_form": ["C128–H125"], "bonds_to_break": ["Zn127–C128", "N119–H125"], "pairs_that_the_search_drew_together": ["Zn127–N119"]}, "outcome": "Two saddles were found on the path.", "values": [{"quantity": "barrier", "definition": "The energy of saddle 2 less that of intermediate 1. It's the path's largest rise from a minimum to a later saddle.", "eV": {"r²SCAN+rVV10": 1.69, "HSE06-D3(BJ)": 1.82, "rev-vdW-DF2": 1.59, "RPBE": 1.56}, "agreement": "The slab's 3 methods with dispersion span 0.23 eV, or 14% of r²SCAN+rVV10's value.", "zero_point_term_to_add_eV": {"r²SCAN+rVV10": -0.13}}, {"quantity": "saddle's energy from the gas", "definition": "The energy of saddle 1 less that of the reactants apart. It's negative where the saddle lies below the gas's level.", "eV": {"r²SCAN+rVV10": -0.13, "HSE06-D3(BJ)": -0.21, "rev-vdW-DF2": 0.26, "RPBE": 1.4}, "agreement": "The slab's 3 methods with dispersion disagree on the sign, and span 0.47 eV, or 362% of r²SCAN+rVV10's value. RPBE, without dispersion, has the opposite sign to r²SCAN+rVV10.", "zero_point_term_to_add_eV": {"r²SCAN+rVV10": -0.03}}, {"quantity": "reverse barrier, out of an earlier well", "definition": "The energy of saddle 1 less that of intermediate 1. It's the largest such rise on the way back from the path's end. Intermediate 1 comes before the step's own change is complete, and from the path's end back to it the largest rise is only 1.01 eV in r²SCAN+rVV10.", "eV": {"r²SCAN+rVV10": 1.89, "HSE06-D3(BJ)": 1.99, "rev-vdW-DF2": 1.93, "RPBE": 2.1}, "agreement": "The slab's 3 methods with dispersion span 0.10 eV, or 5% of r²SCAN+rVV10's value.", "zero_point_term_to_add_eV": {"r²SCAN+rVV10": -0.08}}, {"quantity": "adsorption energy", "definition": "The energy of the adsorbed complex less that of the reactants apart. It's negative where the gas binds, before it reacts. Only places near the reacting sites were searched.", "eV": {"r²SCAN+rVV10": -0.97, "HSE06-D3(BJ)": -1.04, "rev-vdW-DF2": -0.63, "RPBE": 0.46}, "agreement": "The slab's 3 methods with dispersion agree on the sign, and span 0.41 eV, or 42% of r²SCAN+rVV10's value. RPBE, without dispersion, has the opposite sign to r²SCAN+rVV10.", "zero_point_term_to_add_eV": {"r²SCAN+rVV10": -0.01}}, {"quantity": "reaction energy", "definition": "The energy of the products apart less that of the reactants apart. It's negative where the step releases energy. The surface after was relaxed from this path's end, and may not be in its lowest form.", "eV": {"r²SCAN+rVV10": -0.98, "HSE06-D3(BJ)": -0.99, "rev-vdW-DF2": -0.9, "RPBE": -0.72}, "agreement": "The slab's 3 methods with dispersion agree on the sign, and span 0.09 eV, or 9% of r²SCAN+rVV10's value. RPBE, without dispersion, has the same sign as r²SCAN+rVV10.", "zero_point_term_to_add_eV": {"r²SCAN+rVV10": 0.03}}, {"quantity": "reaction energy before anything leaves", "definition": "The energy of the path's end less that of the reactants apart.", "eV": {"r²SCAN+rVV10": -1.34, "HSE06-D3(BJ)": -1.38, "rev-vdW-DF2": -1.16, "RPBE": -0.51}, "agreement": "The slab's 3 methods with dispersion agree on the sign, and span 0.22 eV, or 16% of r²SCAN+rVV10's value. RPBE, without dispersion, has the same sign as r²SCAN+rVV10.", "zero_point_term_to_add_eV": {"r²SCAN+rVV10": 0.05}}, {"quantity": "desorption energy of what leaves", "definition": "The energy of the products apart less that of the path's end. It includes the surface's relaxation afterwards, and no barrier to it was searched for.", "eV": {"r²SCAN+rVV10": 0.35, "HSE06-D3(BJ)": 0.39, "rev-vdW-DF2": 0.26, "RPBE": -0.22}, "agreement": "The slab's 3 methods with dispersion agree on the sign, and span 0.13 eV, or 37% of r²SCAN+rVV10's value. RPBE, without dispersion, has the opposite sign to r²SCAN+rVV10.", "zero_point_term_to_add_eV": {"r²SCAN+rVV10": -0.02}}], "rate_constants": {"about": "log₁₀ of rates in s⁻¹ over one saddle at one site, by harmonic transition-state theory. Each takes its method's energies, and r²SCAN+rVV10's quantum vibrations of the atoms that the zero-point terms cover, with those under 50 cm⁻¹ raised to that. The spread is that of the methods with dispersion. It isn't the whole error, since tunnelling, other paths, anharmonic motion and the other atoms' entropy are left out. None is given where a barrier is too low for the theory, or from a molecule that the method binds by under 3kT. They haven't been checked against measurements, and aren't rates of growth or etching.", "tables": [{"of": "From the gas over saddle 1. It's for a free site and an ideal gas at 1 Torr, and holds while adsorbed molecules mostly desorb again. None is given where they would mostly fill the site.", "rates": [{"celsius": 400, "log10_per_second": {"r²SCAN+rVV10": 1.0, "HSE06-D3(BJ)": 1.6, "rev-vdW-DF2": -2.0, "RPBE": -10.4}, "spread_in_decades": 3.6}, {"celsius": 550, "log10_per_second": {"r²SCAN+rVV10": 0.9, "HSE06-D3(BJ)": 1.4, "rev-vdW-DF2": -1.5, "RPBE": -8.4}, "spread_in_decades": 2.9}, {"celsius": 700, "log10_per_second": {"r²SCAN+rVV10": 0.9, "HSE06-D3(BJ)": 1.3, "rev-vdW-DF2": -1.1, "RPBE": -7.0}, "spread_in_decades": 2.4}]}, {"of": "From intermediate 1 over saddle 2.", "rates": [{"celsius": 400, "log10_per_second": {"r²SCAN+rVV10": 1.2, "HSE06-D3(BJ)": 0.3, "rev-vdW-DF2": 2.0, "RPBE": 2.2}, "spread_in_decades": 1.7}, {"celsius": 550, "log10_per_second": {"r²SCAN+rVV10": 3.4, "HSE06-D3(BJ)": 2.6, "rev-vdW-DF2": 4.0, "RPBE": 4.2}, "spread_in_decades": 1.4}, {"celsius": 700, "log10_per_second": {"r²SCAN+rVV10": 4.9, "HSE06-D3(BJ)": 4.2, "rev-vdW-DF2": 5.4, "RPBE": 5.6}, "spread_in_decades": 1.2}]}, {"of": "Backwards from intermediate 1 over saddle 1.", "rates": [{"celsius": 400, "log10_per_second": {"r²SCAN+rVV10": -1.1, "HSE06-D3(BJ)": -1.9, "rev-vdW-DF2": -1.4, "RPBE": null}, "spread_in_decades": 0.8}, {"celsius": 550, "log10_per_second": {"r²SCAN+rVV10": 1.4, "HSE06-D3(BJ)": 0.8, "rev-vdW-DF2": 1.2, "RPBE": null}, "spread_in_decades": 0.6}, {"celsius": 700, "log10_per_second": {"r²SCAN+rVV10": 3.2, "HSE06-D3(BJ)": 2.6, "rev-vdW-DF2": 2.9, "RPBE": null}, "spread_in_decades": 0.6}]}]}, "notes": ["Where two minima follow each other on the path, the saddle between them wasn't located. They can differ in conformation or in bonding."], "states": {"about": "All of these are r²SCAN+rVV10's, unless a key names another method. An atom's number is its place in the cell, and a bonded neighbour is any atom within about 1.3 times the sum of the covalent radii, which at a saddle can be a mere contact. Energies count from the surface before the step, with any arriving gas far away. An imaginary wavenumber is from DFT's curvature along a direction that the optimiser's model gave, so its size is a lower limit. Stiff vibrations are the harmonic ones above 1300 cm⁻¹, of the atoms around the reacting bonds alone. A slab's gap and edges are those of the whole thin slab at its k-points, surface states and underside included, so they aren't the material's own. Those points omit Γ, so they can overstate even the slab's gap, and serve only to compare states. Where a molecule has no bound empty level, its LUMO is a state of its box. The dipole is the whole cell's, and is positive where its positive end is on top.", "in_order": [{"state": "the surface before the step", "is": "a minimum", "lengths_Å": {"N119–H125": 1.02}, "stiff_vibrations_per_cm": [3474], "bonded_neighbours_Å": {"N119": "H125 1.02, In10 2.25, In7 2.26, In6 2.26", "H125": "N119 1.02"}, "bader_charges_e": {"N119": -1.35, "H125": 0.35}, "gap_eV": {"r²SCAN+rVV10": 1.17, "HSE06-D3(BJ)": 1.77}, "band_edges_from_the_vacuum_eV": {"r²SCAN+rVV10": {"highest_filled": -5.23, "lowest_empty": -4.07}, "HSE06-D3(BJ)": {"highest_filled": -5.61, "lowest_empty": -3.83}}, "dipole_e_Å": 1.78}, {"state": "the arriving gas", "is": "a molecule of ZnC₄H₁₀", "lengths_Å": {"Zn127–C128": 1.93}, "bonded_neighbours_Å": {"Zn127": "C128 1.93, C135 1.93", "C128": "H134 1.10, H133 1.10, C129 1.53, Zn127 1.93"}, "bader_charges_e": {"Zn127": 0.78, "C128": -0.31}, "homo_lumo_gap_eV": {"r²SCAN+rVV10": 5.11, "HSE06-D3(BJ)": 5.47}}, {"state": "the adsorbed complex", "is": "a minimum off the path, the lowest that was found with the gas whole, which may lie at another site", "energy_eV": -0.97, "lengths_Å": {"Zn127–C128": 1.97, "Zn127–H126": 2.01, "Zn127–In3": 3.27}, "bonded_neighbours_Å": {"In3": "H126 1.80, N15 2.13, N13 2.13, N17 2.14", "H126": "In3 1.80", "Zn127": "C135 1.97, C128 1.97", "C128": "H134 1.10, H133 1.10, C129 1.53, Zn127 1.97"}, "bader_charges_e": {"In3": 1.45, "H126": -0.43, "Zn127": 0.8, "C128": -0.31, "sum over the atoms from the gas": -0.13}, "gap_eV": {"r²SCAN+rVV10": 1.18, "HSE06-D3(BJ)": 1.78}, "dipole_e_Å": 1.77}, {"state": "the path's start", "is": "a minimum", "energy_eV": -0.16, "lengths_Å": {"C128–H125": 2.4, "Zn127–C128": 2.01, "N119–H125": 1.02, "Zn127–N119": 2.21}, "other_bonds_since_the_reactants": "In6–N119 parted"}, {"state": "saddle 1", "is": "a saddle", "energy_eV": -0.13, "lengths_Å": {"C128–H125": 2.5, "Zn127–C128": 2.05, "N119–H125": 1.03, "Zn127–N119": 2.14}, "angles_deg": {"Zn127–C128–H125": 53, "N119–H125–C128": 132}, "imaginary_wavenumber_per_cm": 44, "bonded_neighbours_Å": {"N119": "H125 1.03, Zn127 2.14, In7 2.23, In10 2.25", "H125": "N119 1.03", "Zn127": "C135 1.96, C128 2.05, N119 2.14", "C128": "H133 1.10, H134 1.11, C129 1.53, Zn127 2.05"}, "bader_charges_e": {"N119": -1.32, "H125": 0.25, "Zn127": 0.88, "C128": -0.37}, "gap_eV": {"r²SCAN+rVV10": 0.92, "HSE06-D3(BJ)": 1.57}, "dipole_e_Å": 1.54, "other_bonds_since_the_reactants": "In6–N119 parted"}, {"state": "intermediate 1", "is": "a minimum", "energy_eV": -2.01, "lengths_Å": {"C128–H125": 2.48, "Zn127–C128": 4.79, "N119–H125": 1.02, "Zn127–N119": 1.89}, "bonded_neighbours_Å": {"N119": "H125 1.02, Zn127 1.89, In7 2.26, In10 2.28", "H125": "N119 1.02", "Zn127": "N119 1.89, H124 1.90, C135 1.94", "C128": "H133 1.09, H134 1.09, C129 1.52, In6 2.21"}, "bader_charges_e": {"N119": -1.39, "H125": 0.35, "Zn127": 0.87, "C128": -0.32}, "gap_eV": {"r²SCAN+rVV10": 1.21, "HSE06-D3(BJ)": 1.82}, "dipole_e_Å": 1.72, "other_bonds_since_the_reactants": "In6–C128 and H124–Zn127 formed, and In6–N119 parted"}, {"state": "intermediate 2", "is": "a minimum", "energy_eV": -1.88, "lengths_Å": {"C128–H125": 2.89, "Zn127–C128": 5.21, "N119–H125": 1.02, "Zn127–N119": 1.89}, "other_bonds_since_the_reactants": "In6–C128 and H124–Zn127 formed, and In6–N119 parted"}, {"state": "saddle 2", "is": "a saddle", "energy_eV": -0.33, "lengths_Å": {"C128–H125": 1.36, "Zn127–C128": 3.84, "N119–H125": 1.43, "Zn127–N119": 1.83}, "angles_deg": {"Zn127–C128–H125": 31, "N119–H125–C128": 170}, "imaginary_wavenumber_per_cm": 1340, "bonded_neighbours_Å": {"N119": "Zn127 1.83, In7 2.21, In10 2.23", "H125": "C128 1.36", "Zn127": "N119 1.83, C135 1.92", "C128": "H133 1.10, H134 1.10, H125 1.36, C129 1.54, In6 2.45"}, "bader_charges_e": {"N119": -1.43, "H125": 0.32, "Zn127": 0.83, "C128": -0.33}, "gap_eV": {"r²SCAN+rVV10": 0.91, "HSE06-D3(BJ)": 1.52}, "dipole_e_Å": 1.73, "other_bonds_since_the_reactants": "In6–C128 formed, and In6–N119 parted"}, {"state": "the path's end", "is": "a minimum", "energy_eV": -1.34, "lengths_Å": {"C128–H125": 1.09, "Zn127–C128": 4.5, "N119–H125": 4.22, "Zn127–N119": 1.81}, "bonded_neighbours_Å": {"N119": "Zn127 1.81, In6 2.26, In7 2.26, In10 2.26", "H125": "C128 1.09", "Zn127": "N119 1.81, C135 1.92", "C128": "H133 1.09, H125 1.09, H134 1.09, C129 1.52"}, "bader_charges_e": {"N119": -1.47, "H125": -0.03, "Zn127": 0.84, "C128": 0.04}, "gap_eV": {"r²SCAN+rVV10": 1.17, "HSE06-D3(BJ)": 1.78}, "dipole_e_Å": 1.81}, {"state": "the surface after the step", "is": "a minimum", "lengths_Å": {"Zn127–N119": 1.81}, "bonded_neighbours_Å": {"N119": "Zn127 1.81, In10 2.26, In6 2.26, In7 2.26", "Zn127": "N119 1.81, C135 1.92"}, "bader_charges_e": {"N119": -1.48, "Zn127": 0.84}, "gap_eV": {"r²SCAN+rVV10": 1.16, "HSE06-D3(BJ)": 1.77}, "band_edges_from_the_vacuum_eV": {"r²SCAN+rVV10": {"highest_filled": -5.32, "lowest_empty": -4.15}, "HSE06-D3(BJ)": {"highest_filled": -5.71, "lowest_empty": -3.94}}, "dipole_e_Å": 1.72}, {"state": "the leaving gas", "is": "a molecule of C₂H₆", "lengths_Å": {"C128–H125": 1.09}, "bonded_neighbours_Å": {"H125": "C128 1.09", "C128": "H125 1.09, H134 1.09, H133 1.09, C129 1.52"}, "bader_charges_e": {"H125": -0.02, "C128": 0.06}, "homo_lumo_gap_eV": {"r²SCAN+rVV10": 8.37, "HSE06-D3(BJ)": 8.77}}]}, "structures": {"about": "Positions in Å of the reacting groups and the atoms that hold them, with the vacuum along +z. The slab is periodic in its plane, so two bonded atoms may be printed a cell apart. The minima and saddles are r²SCAN+rVV10's.", "the path's start": "In6 4.11 3.50 17.01; In7 1.15 5.42 17.37; In10 3.93 6.96 17.37; N119 2.77 5.76 18.84; H125 3.06 4.78 18.78; Zn127 4.20 5.35 20.47; C128 4.37 3.37 20.22; C129 5.77 2.75 20.26; H130 5.78 1.66 20.13; H131 6.44 3.19 19.50; H132 6.26 2.96 21.21; H133 3.76 2.93 21.02; H134 3.83 2.98 19.32; C135 4.67 7.05 21.34; C136 4.68 8.23 20.37; H137 4.90 9.19 20.85; H138 5.46 8.10 19.60; H139 3.72 8.35 19.86; H140 3.93 7.24 22.13; H141 5.64 6.97 21.83", "saddle 1": "In6 4.13 3.51 17.12; In7 1.12 5.43 17.34; In10 3.92 6.96 17.35; N119 2.74 5.76 18.84; H125 2.92 4.76 18.70; Zn127 4.28 5.17 20.19; C128 4.36 3.14 19.96; C129 5.74 2.53 20.20; H130 5.75 1.44 20.22; H131 6.48 2.87 19.46; H132 6.14 2.88 21.16; H133 3.72 2.96 20.84; H134 3.80 2.52 19.22; C135 5.02 6.67 21.21; C136 5.09 7.95 20.38; H137 5.44 8.83 20.94; H138 5.78 7.83 19.53; H139 4.10 8.22 19.96; H140 4.38 6.84 22.08; H141 6.01 6.43 21.59", "saddle 2": "In6 4.09 3.55 17.21; In7 1.18 5.40 17.35; In10 3.94 6.98 17.32; N119 2.81 5.77 18.81; H125 3.51 4.57 19.12; Zn127 2.51 6.92 20.19; C128 4.13 3.48 19.66; C129 4.03 4.03 21.09; H130 4.45 3.33 21.81; H131 4.58 4.97 21.17; H132 2.99 4.23 21.35; H133 3.57 2.53 19.61; H134 5.19 3.26 19.47; C135 2.45 8.14 21.68; C136 3.05 9.51 21.34; H137 2.98 10.21 22.18; H138 4.11 9.44 21.07; H139 2.53 9.97 20.49; H140 1.41 8.26 21.99; H141 2.98 7.70 22.53", "the path's end": "In6 4.00 3.68 17.29; In7 1.19 5.31 17.29; In10 4.00 6.93 17.29; N119 3.07 5.30 18.56; H125 3.85 1.42 20.00; Zn127 3.07 5.35 20.37; C128 4.83 1.21 20.45; C129 5.66 2.47 20.59; H130 6.64 2.26 21.02; H131 5.83 2.96 19.63; H132 5.17 3.21 21.23; H133 4.64 0.75 21.42; H134 5.34 0.46 19.84; C135 3.04 5.46 22.28; C136 3.02 6.90 22.82; H137 2.98 6.92 23.91; H138 3.92 7.45 22.51; H139 2.16 7.46 22.45; H140 2.16 4.91 22.64; H141 3.91 4.92 22.68"}, "notes_on_the_results": {"doubts": ["The path's start lies 0.82 eV above the adsorbed complex. No path up to it was converged, so a higher saddle may lie there. Or a much easier way may start from that complex.", "One of the potential's lowest adsorbed complexes reacted as DFT relaxed it, by this step or another, so there may be a way with no barrier, or a deeper well before the saddle.", "The barrier counts from a well 1.04 eV below the whole adsorbed gas, in which a ligand has passed to the surface (In6–C128 formed). It isn't that of a direct exchange."]}, "run_times": ["relaxations with the learned potential PET-MAD and D3(BJ) (126 atoms): 28 s on 8 vCPUs (Intel Xeon).", "search for the step's paths with the learned potential PET-MAD and D3(BJ) (141 atoms): 4,195 s on 16 vCPUs (AMD EPYC).", "r²SCAN+rVV10 relaxation in our DFT code, with the learned potential PET-MAD choosing the steps, 5 runs (126 to 141 atoms): 95 to 433 s each on 16 vCPUs (AMD EPYC, Intel Xeon).", "r²SCAN+rVV10 single point in our DFT code, with a search for lower electronic states, 11 runs (126 to 141 atoms): 188 to 613 s each on 16 vCPUs (AMD EPYC, AMD EPYC 9755, Intel Xeon, Intel Xeon 6975P-C).", "r²SCAN+rVV10 relaxation of a molecule in our DFT code, with the learned potential PET-MAD choosing the steps, 2 runs (8 to 15 atoms): 26 to 122 s each on 8 vCPUs (Intel Xeon).", "r²SCAN+rVV10 single point of a molecule in our DFT code, with a search for lower electronic states, 2 runs (8 to 15 atoms): 26 to 101 s each on 8 vCPUs (Intel Xeon).", "r²SCAN+rVV10 search for saddles and their ends in our DFT code, with the learned potential PET-MAD choosing the steps, 3 runs (141 atoms): 3,882 to 5,153 s each on 16 vCPUs (AMD EPYC, Intel Xeon).", "rev-vdW-DF2 single point of a molecule in our DFT code, with a search for lower electronic states, 2 runs (8 to 15 atoms): 22 to 26 s each on 8 vCPUs (AMD EPYC, Intel Xeon).", "RPBE single point of a molecule in our DFT code, with a search for lower electronic states, 2 runs (8 to 15 atoms): 12 to 14 s each on 8 vCPUs (AMD EPYC, Intel Xeon).", "HSE06-D3(BJ) single point of a molecule in our DFT code, with a search for lower electronic states, 2 runs (8 to 15 atoms): 29 to 31 s each on 8 vCPUs (AMD EPYC, Intel Xeon).", "rev-vdW-DF2 single point in our DFT code, with a search for lower electronic states (126 atoms): 379 s on 16 vCPUs (Intel Xeon).", "RPBE single point in our DFT code, with a search for lower electronic states (126 atoms): 162 s on 16 vCPUs (AMD EPYC).", "HSE06-D3(BJ) single point in our DFT code, with a search for lower electronic states (126 atoms): 1,490 s on 16 vCPUs (AMD EPYC).", "rev-vdW-DF2 single points on 6 structures in our DFT code, with a search for lower electronic states (141 atoms): 1,321 s on 16 vCPUs (AMD EPYC).", "RPBE single points on 6 structures in our DFT code, with a search for lower electronic states (141 atoms): 1,566 s on 16 vCPUs (Intel Xeon).", "HSE06-D3(BJ) single points on 6 structures in our DFT code, with a search for lower electronic states (141 atoms): 210 s on one H100.", "r²SCAN+rVV10 force constants by finite differences in our DFT code, 7 runs (126 to 141 atoms): 1,414 to 9,364 s each on 16 vCPUs (AMD EPYC, Intel Xeon, Intel Xeon 6975P-C, Intel Xeon Platinum 8259CL).", "r²SCAN+rVV10 force constants by finite differences in our DFT code, 2 runs (8 to 15 atoms): 206 to 745 s each on 8 vCPUs (Intel Xeon)."]}